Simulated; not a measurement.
{"formula": "In2Ga3", "space_group": "R-3m", "property": "plasma frequency and Fermi velocity", "method": {"name": "r²SCAN", "program": "The DFT code and BoltzTraP2 26.3.1", "known_error": "In our tests on 28 metals, its plasma frequencies missed the measured ones by 13% in the median and were mostly too high, most of all in the magnets Fe and FeSn, at 1.7 and 2.6 times the measured."}, "notes": ["The sums over the Fermi surface are at 300 K, without spin–orbit coupling. The plasma frequency is Drude's, unscreened. All electrons are taken to have one mean free path λ, which isn't calculated. Correlations that make electrons heavier are left out."], "caution": "Some of these results are doubtful; see the notes after them.", "structure": {"cell": {"a": 3.536, "c": 30.176}, "sites": [["In", "6c", 0, 0, 0.2059], ["Ga", "3a", 0, 0, 0], ["Ga", "6c", 0, 0, 0.3915]], "relaxed_in": "r²SCAN", "starting_structure": "a calculated one from the Alexandria database"}, "values": {"plasma_frequency_eV": 9.4, "rms_fermi_velocity_1e5_m_per_s": 14.5, "resistivity_times_mean_free_path_1e-16_ohm_m2": 8.3, "lowest_plasma_frequency_eV": 8.15, "highest_plasma_frequency_eV": 9.97, "resistivity_times_mean_free_path_along_best_axis_1e-16_ohm_m2": 7.33, "resistivity_times_mean_free_path_along_worst_axis_1e-16_ohm_m2": 11.3}, "ground_state": {"method": "r²SCAN", "program": "dft", "energy_above_hull_meV_per_atom": 77, "magnetic_order": "none"}, "notes_on_the_results": {"notes": ["The plasma frequency is 9.97 eV in the ab plane and 8.15 along c, with a root mean square of 9.40. On their own k-mesh, these sums have 0.35 states per eV and atom at the Fermi level.", "The resistivity times λ is 7.33 × 10⁻¹⁶ Ω m² in the ab plane and 11.3 along c, with a harmonic mean of 8.30.", "A check of the slopes at some points suggests that the interpolation makes the plasma frequency about 4% too low."]}, "run_times": {"this_property": ["r²SCAN single point with band energies, 7 runs (5 atoms, 432 k-points): from 10 s (bands at 88 k-points) to 19 s (bands at 320 k-points) on 4 vCPUs (Intel Xeon), summing to 1.8 min.", "r²SCAN single point with band energies, 9 runs (5 atoms, 432 k-points): from 7 s (bands at 484 k-points) to 25 s (bands at 2,946 k-points) on 16 vCPUs, summing to 2.2 min.", "BoltzTraP2, band interpolation and Boltzmann transport, 4 runs (5 atoms, 6 bands): from 9 s (88 irreducible k-points) to 18 s (1,456 irreducible k-points) on 4 vCPUs (Intel Xeon), summing to 48 s.", "BoltzTraP2, band interpolation and Boltzmann transport, 2 runs (5 atoms, 6 bands): 69 s (4,437 irreducible k-points) and 16 min (14,730 irreducible k-points) on 32 vCPUs.", "Together these used 9.9 vCPU-hours."]}}